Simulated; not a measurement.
{"formula": "LaPd4Ga8", "space_group": "I4/mmm", "property": "optical response and colour of a metal", "method": {"name": "r²SCAN", "program": "dft", "known_error": "In our tests on 21 metals, its reflectance near 633 nm missed the measured one by 4 percentage points in the median, but by 19 to 28 in copper, TiN and AuAl₂, and in an earlier test by 38 in VN."}, "notes": ["The spectrum is that of independent particles, without local fields or spin–orbit coupling. The free electrons' damping isn't calculated, but taken as 0.1 eV. The transitions between bands are smeared by 0.1 eV, and their lifetimes, which would smooth peaks and dips, are left out.", "A reflectance is a flat surface's at normal incidence, and the colour is that of its mirror reflection in daylight. They and ε are means over polarisations. The film is free-standing and has that mean ε, and the sunlight is AM1.5G. The sphere is far smaller than the wavelength, and a value for a range is a mean over photon energy.", "r²SCAN misplaces the f levels of La, so the transitions from or to them are unreliable.", "The lowest plasmon is taken as the first energy at which ε₁ rises through zero with an ε₂ under 2, or under 5 if that zero is sharp. The strongest peak of energy loss can lie far higher. Over 8 eV ε₁ often grazes zero, so the plasmon can be many eV wide, and another zero could have counted. Its energy hasn't been tested against measurement."], "structure": {"cell": {"a": 8.883, "c": 5.514}, "sites": [["La", "2a", 0, 0, 0], ["Pd", "8f", 0.25, 0.25, 0.25], ["Ga", "8i", 0.3517, 0, 0], ["Ga", "8j", 0.276, 0.5, 0]], "relaxed_in": "r²SCAN", "starting_structure": "a calculated one from the Alexandria database"}, "values": {"unscreened_plasma_energy_of_free_electrons_eV": 4.59, "least_unscreened_plasma_energy_over_polarisations_eV": 3.81, "polarisation_of_plasmon_and_onset": "across c", "lowest_plasmon_eV": 14.19, "interband_onset_eV": null, "reflectance_percent": {"450 nm": 55, "550 nm": 62, "633 nm": 62, "650 nm": 62}, "permittivity_at_633_nm": {"ε1": -4.7, "ε2": 27}, "interband_ε2": {"0.5 eV": 72, "0.75 eV": 47, "1 eV": 33, "1.25 eV": 32, "1.5 eV": 32, "2 eV": 27, "3 eV": 13, "5 eV": 9.5}, "plasmonic_quality_−ε1/ε2_at_633_nm": 0.17, "colour_CIELAB": {"L*": 83, "a*": -2, "b*": 5, "C*": 6}, "sunlight_absorbed_by_an_opaque_piece_percent": 37, "daylight_through_a_10_nm_film_percent": 19, "width_of_hyperbolic_range_eV": 0.0, "absorption_of_a_small_sphere_in_water_um2_per_um3": {"400 to 700 nm": 15, "700 to 1350 nm": 4.2}, "mean_interband_ε2_from_800_to_2500_nm": 40}, "ground_state": {"method": "r²SCAN", "program": "dft", "energy_above_hull_meV_per_atom": 80, "magnetic_order": "none"}, "notes_on_the_results": {"notes": ["The free electrons' plasma energy is 4.59 eV (4.9 across c and 3.8 along c). The plasmon is given for light polarised across c, where the crystal conducts best. With the transitions between bands, the lowest plasmon lies at 14.19 eV, where that polarisation's ε₁ rises through zero and ε₂, with the free electrons' part, is 0.67.", "For light polarised across c, the ε₂ of the transitions between bands is already over 1 at 0.3 eV, the lowest energy that is looked at, so no onset is given. A clear window, in which it stays under 1 just above the plasmon, is looked for only where the plasmon lies under 5 eV.", "The absorption of a small sphere of it in water has no strong, clear peak between 0.5 and 5 eV, but rises to 56 μm² per μm³ by 5 eV. The sphere's plasmon needs ε₁ near −3.5 and a small ε₂.", "From 0.72 eV to 1.87 eV, ε₁ is negative for one polarisation and positive for another, and that is the widest of several such stretches. But to count as hyperbolic it has to be larger in size than ε₂ in both, and no such range is 0.05 eV wide. Within that stretch it comes nearest at 1.09 eV, where ε is −14 + 34i across c and 12 + 30i along c."]}, "run_times": {"this_property": ["r²SCAN single point with independent-particle optics (13 atoms, 320 k-points, 80-point k-mesh for the optics, 193 bands, k·p interpolation between the k-points): 2.1 min on 4 vCPUs (Intel Xeon)."]}}